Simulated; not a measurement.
{"material": "amorphous In₇₂Mg₂₈ oxide", "nominal_atomic_percent": {"In": 30.51, "Mg": 11.86, "O": 57.63}, "how_its_cells_were_made": "The learned potential PET-MAD-S 1.6 cooled 6 melts of about 98 atoms (starting temperature 3200 to 3700 K) at 72 to 210 K/ps, with its pressure corrected to DFT's, to 45% of their starting temperature, and then to 300 K in a few ps. VASP, in r²SCAN+rVV10 without spin, then relaxed each glass's atoms and volume at 0 K. Springs kept the hot anions from pairing. So fast a quench leaves more disorder than a real glass has, and the composition may really crystallise or unmix.", "cells": 6, "density": {"method": "The volume that VASP's r²SCAN+rVV10 gave after the learned potential's quench.", "known_error": "It was 4% from the measured density (root mean square) in 45 oxide glasses and dense films.", "g_per_cm3": 6.06}, "thermal_conductivity": {"method": "Calculated by the harmonic theory of Allen and Feldman, in r²SCAN+rVV10 without spin, by our plane-wave PAW DFT code. That relaxed each cell's atoms again at its volume, to 0.003 eV/Å, and found its force constants by perturbation theory, at 500 eV and Γ. They were interpolated to 4×4×4 wavevectors, with the long-ranged forces of the Born charges. A mode's diffusivity sums its couplings to the others by the heat flux, and we gave that sum's delta function a Gaussian's standard deviation of 1.1 meV, which is four spacings of the lower half of the modes. The modes have Bose–Einstein statistics, and the structure is frozen at every temperature. Anharmonicity, the long free paths of sound waves, any electrons' heat and a film's interfaces are left out.", "known_error": "It usually reads low, and it failed its check on films. For about 55 bulk oxide glasses at room temperature, it gave a median 0.8 of the measured value, and 0.65 to 1.1 for eight in ten. About a quarter of those were measured as diffusivities, which we multiplied by our own heat capacities. For 19 oxide and nitride films the median was 0.8 too, but that range was 0.5 to 1.6, and it predicted the changes between one laboratory's films no better than assuming none. In–Zn and In–Ga–Zn oxides read 0.45 to 0.75, and no oxide of Hf or Zr could be checked. Other temperatures are nearly unchecked, and the cold values can be much lower still, as Si₃N₄'s was at 100 K.", "numerical_tests": "In tests on three to fourteen oxide cells each, other k-points, a higher cutoff or HSE06 moved the value at 300 K by under 2%. Twice the atoms moved Al₂O₃'s by 2%, and SiO₂'s by −1 ± 8%. VASP's force constants, with our own sum, agreed within 3% in two cells.", "cautions": ["Some of these results are doubtful; see the notes after them."], "at_300_k_w_per_m_k": 0.808, "its_standard_error_over_the_cells": 0.01, "by_cell_at_300_k_w_per_m_k": {"1": 0.771, "2": 0.851, "3": 0.813, "4": 0.785, "5": 0.818, "6": 0.812}, "thermal_diffusivity_at_300_k_mm2_per_s": 0.32, "by_temperature_w_per_m_k": {"100 K": 0.426, "150 K": 0.577, "200 K": 0.684, "250 K": 0.758, "300 K": 0.808, "400 K": 0.869, "500 K": 0.901, "600 K": 0.92}, "notes_on_the_results": {"cautions": ["In cells 1, 5 and 6, the Bragg reflections are near or over our limit for a glass, so there may be some crystalline order."]}}, "minimum_thermal_conductivity": {"method": "Cahill and Pohl's formula, for comparison, with the speeds of sound from Voigt's averages of VASP's r²SCAN+rVV10 elastic constants. For those a learned potential proposed how the ions follow a strain.", "known_error": "For about 75 oxides and nitrides, the value at 300 K was a median 1.0 times the measured one, and 0.7 to 1.6 for eight in ten. Such cells' Young's moduli average about a fifth under the measured ones, so the speeds are probably a tenth low.", "longitudinal_and_transverse_speeds_km_per_s": [5.23, 2.64], "at_300_k_w_per_m_k": 0.94, "at_high_temperature_w_per_m_k": 1.1}, "thermodynamics": {"method": "Our harmonic sums over the same r²SCAN+rVV10 modes of our DFT code, at constant volume.", "known_error": "They weren't checked against measurements. They leave out anharmonicity, expansion, the glass transition and the configurational entropy.", "heat_capacity_j_per_g_k": {"100 K": 0.176, "150 K": 0.265, "200 K": 0.333, "250 K": 0.382, "300 K": 0.416, "400 K": 0.459, "500 K": 0.481, "600 K": 0.495}, "vibrational_entropy_at_300_k_j_per_k_and_mole_of_atoms": 21.0, "zero_point_energy_mev_per_atom": 62.3}, "vibrations": {"method": "Our sums over the same harmonic r²SCAN+rVV10 modes and Allen–Feldman diffusivities of our DFT code, with the cells pooled. A participation ratio is 1 where all atoms share a mode's energy equally.", "known_error": "They weren't checked against measurements. In four cells of various glasses, VASP's wavenumbers agreed within about 5 cm⁻¹ (root mean square). So small a cell describes the lowest band poorly, and overstates a localised mode's participation ratio.", "columns": ["per cent of the modes", "their mean diffusivity in mm²/s", "per cent of the conductivity at 300 K", "their mean participation ratio at Γ", "per cent of the infrared intensity at Γ, by the Born charges of every cell"], "by_wavenumber_per_cm": {"0 to 50": [1.6, 0.915, 5.9, 0.18, 0.3], "50 to 100": [8.3, 0.497, 16.1, 0.25, 1.3], "100 to 150": [11.1, 0.411, 17.5, 0.28, 2.1], "150 to 200": [9.2, 0.361, 12.5, 0.33, 3.6], "200 to 250": [7.8, 0.272, 7.6, 0.36, 5.6], "250 to 300": [7.6, 0.225, 5.9, 0.35, 9.3], "300 to 350": [8.5, 0.241, 6.7, 0.34, 10.8], "350 to 400": [8.0, 0.272, 6.6, 0.33, 15.9], "400 to 450": [7.6, 0.287, 6.2, 0.33, 16.8], "450 to 500": [7.6, 0.273, 5.4, 0.31, 14.5], "500 to 550": [7.0, 0.234, 4.0, 0.29, 8.6], "550 to 600": [6.7, 0.211, 3.1, 0.25, 5.7], "600 to 650": [5.7, 0.174, 2.0, 0.2, 3.6], "650 to 700": [2.7, 0.106, 0.5, 0.08, 1.6], "700 to 750": [0.6, 0.047, 0.0, 0.04, 0.5]}}, "dielectric_response": {"method": "Perturbation theory in r²SCAN+rVV10 by our DFT code, on a shifted 2×2×2 mesh, with the ions' part from the harmonic modes at Γ. One soft mode can dominate that part in a cell, so these are medians over every cell.", "known_error": "These weren't themselves checked against measurements. In 356 oxide cells both constants were a median 2% above those of a method in VASP, whose static constant erred by about 25% against measured oxides. That one was 1.6 to 1.8 times too high for five of nine films with much La or Zr, and only 0.4 to 0.6 of the four highest measured constants, those of Nb₂O₅, SrTa₂O₆, LaLuO₃ and a bismuth borate.", "electronic_dielectric_constant": 4.14, "static_dielectric_constant": 14.8, "mean_born_charges_e": {"In": 3.17, "Mg": 2.05, "O": -2.1}}, "notes_on_the_results": {"remarks": ["2 of the 6 melts showed Bragg peaks at first, and ended amorphous only when cooled again, faster."]}, "run_times": ["r²SCAN+rVV10 relaxation, perturbation theory with a field and Allen–Feldman sums in our DFT code, 6 runs (97 to 99 atoms): 499 to 675 s each on 16 vCPUs (AMD EPYC)."]}